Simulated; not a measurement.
{"formula": "Na", "space_group": "Im-3m", "property": "the elastic constants, and the bulk, shear and Young's moduli", "method": {"name": "small strains, starting from the crystal as relaxed in LDA", "program": "our DFT code", "run_in": "LDA", "as_run": ["Our DFT code strained the relaxed crystal, in LDA."], "in_general": "The cell is strained slightly along each independent direction, its atoms are relaxed, and the elastic constants are read from the stresses, in the ground state's own method and magnetic order. The moduli are Hill's means for a dense polycrystal at 0 K. They say how a perfect crystal gives at first, and nothing of when it yields or breaks. Our DFT code, VASP or ABINIT gives the forces and stresses, and our own scripts fit the constants to them. Outside our DFT code they also relax the atoms, and they correct VASP's stress for its cutoff."}, "notes": ["Our DFT code strained the relaxed crystal, in LDA."], "caution": "Some of these results are doubtful; see the notes after them.", "values": {"bulk_modulus_in_GPa": 9, "shear_modulus_in_GPa": 3, "Young's_modulus_in_GPa": 9}, "structure": {"cell": {"a": 4.053}, "sites": [["Na", "2a", 0, 0, 0]], "relaxed_in": "LDA", "starting_structure": "a measured one from the Crystallography Open Database"}, "notes_on_the_results": {"notes": ["Elastic constants in GPa (atoms relaxed under strains of about 2%): C₁₁ = 10.3, C₁₂ = 8.7, C₄₄ = 7.1.", "A polycrystal, by Hill's mean: bulk modulus 9.2 GPa, shear modulus 3.2 GPa, Young's modulus 8.5 GPa, Poisson's ratio 0.35. The crystal is so anisotropic that the mean is only a rough guide, since Reuss's and Voigt's bounds put the shear modulus between 1.8 and 4.6 GPa."]}, "run_times": {"this_calculation": ["Our DFT code, LDA relaxation in a fixed cell for the elastic constants, 2 runs (1 atom, 23×23×23 k-mesh, 1 step): 6 to 7 s each on 4 vCPUs (AMD EPYC)."]}}